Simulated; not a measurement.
{"formula": "Y3IrAl3SnGe", "space_group": "P-6", "property": "relaxed structure and formation energy", "method": {"name": "r²SCAN", "program": "dft", "known_error": "On alloys and other crystals with few anions or none in our tests, it missed measured formation enthalpies by 0.05 eV per atom and volumes by 1.5% on average. Its competing phases and elements may have used any of our builds. Put on one zero, their energies agreed within 0.13 meV per atom in nine of ten, but about one magnetic run in fifty ended in another state."}, "notes": ["A learned potential took the relaxation's first steps, and DFT finished it. No distortion of lower symmetry was looked for, except any that an order of spins or orbitals brings, so the crystal may be unstable against one.", "The values with spin–orbit coupling rest on a further run, with no atom moved. All the others leave it out.", "The hull is built from a list of measured and predicted phases of these elements, in the same method. Most of those were relaxed by a learned potential and then loosely by DFT, which in a few left the potential's cell as it was.", "In our tests the cohesive energies of 22 transition metals missed by 0.4 eV per atom on average, and a compound carries its elements' errors in proportion.", "The states at the Fermi level are averaged over about 0.1 eV.", "Our list of phases has no other structure of this formula, so none was compared.", "r²SCAN puts grey tin, the reference for Sn, about 0.1 eV per atom too far below white tin, the metal (against the real difference in Mehl et al., arXiv:2010.07168). So a metal's formation energy can be about 0.1 eV too high for each Sn atom, as our fit to measured intermetallics also finds, with a wide scatter. That changes its energy above the hull only where elemental Sn is a competing phase."], "structure": {"cell": {"a": 7.104, "c": 4.27}, "sites": [["Y", "3j", 0.4113, 0.0106, 0], ["Ir", "1a", 0, 0, 0], ["Al", "3k", 0.2246, 0.2198, 0.5], ["Sn", "1d", "1/3", "2/3", 0.5], ["Ge", "1f", "2/3", "1/3", 0.5]], "relaxed_in": "r²SCAN", "before_relaxation": {"source": "a calculated one from the Open Quantum Materials Database", "space_group": "P-6", "cell": {"a": 7.138, "c": 4.278}, "sites": [["Y", "3j", 0.411, 0.0108, 0], ["Ir", "1a", 0, 0, 0], ["Al", "3k", 0.226, 0.2214, 0.5], ["Sn", "1d", "1/3", "2/3", 0.5], ["Ge", "1f", "2/3", "1/3", 0.5]]}}, "values": {"formation_energy_eV_per_atom": -0.914, "energy_above_hull_meV_per_atom": 33, "cohesive_energy_eV_per_atom": 5.07, "band_gap_eV": 0.0, "states_at_fermi_level_per_eV_per_atom": 0.24, "unenhanced_sommerfeld_coefficient_mJ_per_K2_per_mol_of_atoms": 0.56, "density_g_per_cm3": 6.51, "volume_Å3_per_atom": 20.73, "magnetic_order": "none", "formation_energy_with_spin_orbit_eV_per_atom": -0.913, "band_gap_with_spin_orbit_eV": 0.0, "states_at_fermi_level_with_spin_orbit_per_eV_per_atom": 0.24, "dimensions_of_bonding": 3, "is_polar": false, "nearest_neighbours_Å": {"Ir–Al": 2.66, "Al–Ge": 2.82, "Al–Sn": 2.87, "Y–Ir": 2.89}, "neighbours": {"Y": "1 Ir at 2.89 Å, 2 Ge at 2.99 Å, 2 Sn at 3.08 Å, 6 Al (2 at 3.24, 2 at 3.34 and 2 at 3.40 Å) and 2 Y at 3.63 Å", "Ir": "6 Al at 2.66 Å and 3 Y at 2.89 Å", "Al": "2 Ir at 2.66 Å, 2 Al at 2.73 Å, 1 Ge at 2.82 Å, 1 Sn at 2.87 Å and 6 Y (2 at 3.24, 2 at 3.34 and 2 at 3.40 Å)", "Sn": "3 Al at 2.87 Å and 6 Y at 3.08 Å", "Ge": "3 Al at 2.82 Å and 6 Y at 2.99 Å"}, "lowest_mixture_of_other_formulas": [{"formula": "Y3IrAl3Ge2", "space_group": "P-62m", "share_of_atoms": 0.5, "formation_energy_eV_per_atom": -0.984, "structure_is_from": "OQMD"}, {"formula": "Y2Ir3Al9", "space_group": "Cmcm", "share_of_atoms": 0.259, "formation_energy_eV_per_atom": -0.941, "structure_is_from": "the Materials Project"}, {"formula": "Y5Sn4", "space_group": "Pnma", "share_of_atoms": 0.167, "formation_energy_eV_per_atom": -0.891, "structure_is_from": "the Materials Project"}, {"formula": "YSn", "space_group": "Cmcm", "share_of_atoms": 0.074, "formation_energy_eV_per_atom": -0.853, "structure_is_by_analogy": true}], "energy_above_that_mixture_meV_per_atom": 33}, "notes_on_the_results": {"notes": ["The formation energy is relative to hcp Y (ferromagnetic in r²SCAN, unlike the real metal; the moments lower that metal by about 40 meV per Y atom), fcc Ir, fcc Al, grey Sn and diamond Ge.", "No lower state came from starting with parallel spins."]}, "run_times": {"relaxation_and_ground_state": ["The learned potential PET-MAD, first guess at the structure, which DFT may not use (9 atoms): 10 s on 4 vCPUs (AMD EPYC).", "r²SCAN single point, 5 runs (9 atoms): from 8 s (200 k-points, light settings) to 18 s (96 k-points, spin-polarised) on 4 vCPUs (AMD EPYC), summing to 70 s.", "r²SCAN relaxation (9 atoms, 243 k-points, 5 steps): 9 s on 16 vCPUs (AMD EPYC).", "r²SCAN single point with band energies (9 atoms, 324 k-points, bands at 168 k-points): 10 s on 16 vCPUs (AMD EPYC).", "r²SCAN single point with density of states (9 atoms, 112 k-points, 896-point k-mesh for the density of states): 11 s on 4 vCPUs (AMD EPYC).", "r²SCAN+SOC single point with density of states (9 atoms, 112 k-points, 896-point k-mesh for the density of states): 25 s on 16 vCPUs (AMD EPYC).", "Together these used 18 vCPU-minutes."]}}